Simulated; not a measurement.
{"formula": "TiCu4Zn5", "space_group": "P4/mmm", "property": "plasma frequency and Fermi velocity", "method": {"name": "r²SCAN", "program": "The DFT code and BoltzTraP2 26.3.1", "known_error": "In our tests on 28 metals, its plasma frequencies missed the measured ones by 13% in the median and were mostly too high, most of all in the magnets Fe and FeSn, at 1.7 and 2.6 times the measured."}, "notes": ["BoltzTraP2 interpolated the bands from 578 irreducible k-points. The sums over the Fermi surface are at 300 K, without spin–orbit coupling. The plasma frequency is Drude's, unscreened. All electrons are taken to have one mean free path λ, which isn't calculated. Correlations that make electrons heavier are left out.", "These are the figures of the magnetic order that is given, and can change much with that order.", "The remaining notes are on the crystal's structure and ground state.", "r²SCAN can give a metal moments that are too large, or that the real one lacks, and can choose the wrong order."], "caution": "The crystal's structure or ground state is in some doubt; see the notes after the results.", "structure": {"cell": {"a": 2.846, "c": 16.08}, "sites": [["Ti", "1a", 0, 0, 0], ["Cu", "2g", 0, 0, 0.2138], ["Cu", "2g", 0, 0, 0.405], ["Zn", "1d", 0.5, 0.5, 0.5], ["Zn", "2h", 0.5, 0.5, 0.1188], ["Zn", "2h", 0.5, 0.5, 0.3091]], "relaxed_in": "r²SCAN", "starting_structure": "a calculated one from the Alexandria database"}, "values": {"plasma_frequency_eV": 6.18, "rms_fermi_velocity_1e5_m_per_s": 7.8, "resistivity_times_mean_free_path_1e-16_ohm_m2": 10.7, "lowest_plasma_frequency_eV": 4.69, "highest_plasma_frequency_eV": 6.81, "resistivity_times_mean_free_path_along_best_axis_1e-16_ohm_m2": 9.07, "resistivity_times_mean_free_path_along_worst_axis_1e-16_ohm_m2": 17.0}, "ground_state": {"method": "r²SCAN", "program": "dft", "energy_above_hull_meV_per_atom": 14, "magnetic_order": "antiferromagnetic", "kind_of_order_is_decided_in_this_method": false}, "notes_on_the_results": {"notes": ["The plasma frequency is 6.81 eV in the ab plane and 4.69 along c, with a root mean square of 6.18. On their own k-mesh, these sums have 0.31 states per eV and atom at the Fermi level.", "The resistivity times λ is 9.07 × 10⁻¹⁶ Ω m² in the ab plane and 17.0 along c, with a harmonic mean of 10.7.", "The remaining notes are on the crystal's structure and ground state.", "The magnetic order is undecided, since the lowest states are too close to rank with confidence."]}, "run_times": {"this_property": ["r²SCAN single point with band energies, 8 runs (20 atoms, 512 k-points, spin-polarised): from 30 s (bands at 45 k-points) to 2.0 min (bands at 320 k-points) on 16 vCPUs (AMD EPYC), summing to 10 min.", "BoltzTraP2, band interpolation and Boltzmann transport, 4 runs (20 atoms, 26 bands): from 18 s (45 irreducible k-points) to 37 s (120 irreducible k-points) on 4 vCPUs (AMD EPYC), summing to 1.9 min.", "Together these used 2.9 vCPU-hours."]}}